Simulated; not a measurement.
{"formula": "PtO2", "space_group": "Pnnm", "property": "point defect", "of": {"defect": "N on O's site"}, "method": {"name": "r²SCAN supercell at one k-point, searched from several starting structures in PBEsol, corrected for its size, and set against HSE06's band edges", "program": "VASP 6.6.1, with our DFT code for the band edges and the permittivity, and pydefect 0.10.1 for the correction", "known_error": "Twenty-four acceptors' levels were 0.26 eV from measured ones on average, and mostly too deep; formation energies were 0.5 eV off for Schottky and Frenkel pairs, nearly all in halides, and a like calculation of neutral oxygen vacancies was 0.8 eV off."}, "notes": ["Charges from +1 to −1 were calculated, in a supercell of 78 atoms whose images lie 9.6 Å apart. There, at one mean-value k-point, away from Γ, VASP relaxed seven defect structures with PBEsol, and then, with r²SCAN, the best at each charge that the defect held. A relaxation stops, often at its first step in the second functional, once it is predicted to gain under 4 meV more in the first or 8 meV in the second, and that gain is counted. One that runs out of steps may have up to 50 meV left. The size correction (after Kumagai and Oba) uses a static permittivity of 14.7 to 15.2 by axis.", "The remaining notes are on the crystal's structure and ground state.", "The measured crystal that matches it was made under high pressure, and may be only metastable at normal pressure."], "caution": "Some of these results are doubtful; see the notes after them.", "structure": {"cell": {"a": 4.53, "b": 4.51, "c": 3.147}, "sites": [["Pt", "2a", 0, 0, 0], ["O", "4g", 0.2621, 0.3578, 0]], "relaxed_in": "r²SCAN", "starting_structure": "a measured one from the Crystallography Open Database"}, "values": {"host_band_gap_eV": 2.04, "stable_charges": [1, 0, -1], "transition_levels": [{"charges": "+1/0", "above_valence_band_eV": 0.77, "below_conduction_band_eV": 1.27}, {"charges": "0/-1", "above_valence_band_eV": 1.94, "below_conduction_band_eV": 0.1}], "formation_energy_with_fermi_level_at_valence_band_top_eV": {"+1": 1.65, "0": 2.42, "-1": 4.36}, "formation_energy_with_fermi_level_in_mid_gap_eV": 2.42, "growth_for_these_energies": {"chemical_potentials_from_elements_at_0_K_eV": {"N": -1.03, "O": -0.8}, "in_equilibrium_with": ["N₂ gas at 1000 K and 1 bar", "solid Pt₃O₄ from the Materials Project"]}, "unpaired_electrons": {"+1": 0, "0": 1, "-1": 0}}, "ground_state": {"method": "r²SCAN", "program": "our DFT code", "energy_above_hull_meV_per_atom": 0, "magnetic_order": "none"}, "notes_on_the_results": {"notes": ["Aligned by the mean electrostatic potential, HSE06's valence-band top lies 0.93 eV below r²SCAN's, and its conduction-band bottom 0.34 eV above r²SCAN's, whose gap is 0.78 eV with the supercell's settings. These values leave out spin–orbit coupling, which hardly changes the ground state's gap. Unless it is said below, a deep level stays put while those edges move, so its depth changes by that edge's shift.", "At a charge of −1, it has 3 Pt at 1.98 Å, where O had 3 Pt at 2.01 Å. At a charge of 0, with one unpaired electron and 65% of the atoms' spin on one N, it has 3 Pt at 1.94 to 1.97 Å, where O had 3 Pt at 2.01 Å. At a charge of +1, it has 3 Pt at 1.92 to 1.95 Å, where O had 3 Pt at 2.01 Å.", "By these energies the crystal can't form from O₂ at 1000 K and 1 bar (−1.10 eV for O), so the growth that needs the least of that gas is taken, whether or not it is the best.", "Not every starting structure settled in the search for a distortion that traps a hole at a charge of −1, so a lower state at a charge of 0 may have been missed.", "The level (+1/0) lies inside r²SCAN's own valence band, and would leave the gap if it moved with that edge to HSE06's. The level (0/−1) lies inside r²SCAN's own conduction band, and would leave the gap if it moved with that edge to HSE06's. The level (0/−1) lies so near the conduction-band bottom that the charge −1 may not be stable. Only the nearest neighbours are listed, so longer bonds may be left out.", "The remaining notes are on the crystal's structure and ground state.", "In our tests on compounds of Rh, Ir, Pd, Pt or Au with oxygen or a halogen, so narrow a gap in r²SCAN was typically 45 to 65% narrower than HSE06's, which may itself be too wide."]}, "run_times": {"this_property": ["Our DFT code, r²SCAN single point (6 atoms, 175 k-points): 6 s on 4 vCPUs (AMD EPYC).", "Our DFT code, HSE06 single point with band energies (6 atoms, 250 k-points, bands at 10 k-points): 53 s on 16 vCPUs (AMD EPYC).", "Our DFT code, r²SCAN single point with band energies (6 atoms, 441 k-points, bands at 4 k-points): 6 s on 4 vCPUs (AMD EPYC).", "Our DFT code, r²SCAN DFPT Γ-point phonons, permittivity and Born charges with their ground state (6 atoms, 350 k-points, further k-points of its own for the field's response): 16 s on 16 vCPUs (AMD EPYC).", "pydefect, finite-size charge corrections, 6 runs: 2 to 3 s each on 4 vCPUs (AMD EPYC), summing to 17 s.", "Its runs, timed or not, include those on the perfect crystal, and any on an element, but not those behind its hull of competing phases."]}}